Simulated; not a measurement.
{"formula": "Ag3MoCl7", "space_group": "Cm", "property": "Bader charges", "method": {"name": "r²SCAN+U+rVV10 (U = 2.7 eV on Mo), with Bader's analysis of the density", "program": "our DFT code", "known_error": "In our tests on over 100 crystals, our DFT code's and VASP's mean charges of an element differed by 0.01 e in the median, and by about 0.3 e at most, in perchlorates, where our DFT code's match a calculation with all the electrons."}, "notes": ["Sites are numbered by element in the order of the structure's list, and are given only where an element's atoms differ by 0.05 e or more.", "A Bader charge is not an oxidation state: in a salt it's usually smaller, and in an alloy it also counts how the atoms share the space.", "Our own script averages the atoms' charges, and gives any maximum of the density on a bond between two like atoms of a non-metal or metalloid to those atoms.", "The remaining notes are on the crystal's structure and ground state.", "r²SCAN+U+rVV10 can choose the wrong magnetic order, or give one to a crystal that really has none."], "caution": "The crystal's structure or ground state is in some doubt; see the notes after the results.", "structure": {"cell": {"a": 12.163, "b": 7.193, "c": 7.602, "beta": 123.52}, "sites": [["Ag", "2a", 0, 0, 0], ["Ag", "4b", 0.042, 0.2685, 0.4595], ["Mo", "2a", 0.645, 0, -0.0173], ["Cl", "2a", 0.1449, 0, 0.391], ["Cl", "2a", 0.5345, 0, 0.1693], ["Cl", "2a", 0.7361, 0, 0.7607], ["Cl", "4b", -0.0169, 0.2684, 0.7439], ["Cl", "4b", 0.2866, 0.2565, 0.1839]], "relaxed_in": "r²SCAN+U+rVV10 (U = 2.7 eV on Mo)", "starting_structure": "a calculated one from the Alexandria database"}, "values": {"mean_charges_e": {"Ag": 0.64, "Mo": 1.93, "Cl": -0.55}, "charges_of_unlike_sites_e": {"Cl1": -0.52, "Cl2": -0.59, "Cl3": -0.58, "Cl4": -0.55, "Cl5": -0.52}, "mean_basin_volumes_Å3": {"Ag": 21.0, "Mo": 12.8, "Cl": 27.5}}, "ground_state": {"method": "r²SCAN+U+rVV10", "program": "our DFT code", "energy_above_hull_meV_per_atom": 84, "magnetic_order": "ferromagnetic"}, "notes_on_the_results": {"notes": ["The basins leave out 3% of the cell, where the density is under 0.001 electrons per bohr³.", "The remaining notes are on the crystal's structure and ground state.", "The crystal's relaxation moved far from the starting structure.", "The gap in r²SCAN+U+rVV10 may be too narrow, but a U on Mo or W can also open a gap in a crystal that is really a metal."]}, "run_times": {"this_property": ["Our DFT code, r²SCAN+U+rVV10 single point with Bader charges (11 atoms, 192 k-points, spin-polarised): 29 s on 16 vCPUs (AMD EPYC)."]}}